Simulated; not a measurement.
{"formula": "SrCuScTe2S", "space_group": "Cmcm", "property": "Bader charges", "method": {"name": "r²SCAN, with Bader's analysis of the density", "program": "our DFT code", "known_error": "In our tests on over 100 crystals, our DFT code's and VASP's mean charges of an element differed by 0.01 e in the median, and by about 0.3 e at most, in perchlorates, where our DFT code's match a calculation with all the electrons."}, "notes": ["A Bader charge is not an oxidation state: in a salt it's usually smaller, and in an alloy it also counts how the atoms share the space.", "Our own script averages the atoms' charges, and gives any maximum of the density on a bond between two like atoms of a non-metal or metalloid to those atoms.", "The values leave out spin–orbit coupling.", "The remaining notes are on the crystal's structure and ground state.", "r²SCAN puts Cu's and Ag's filled d levels too high, so such a compound's gap is typically 0.6 to 1.1 eV too narrow, and can close."], "values": {"mean_charges_e": {"Sr": 1.5, "Cu": 0.31, "Sc": 1.75, "Te": -1.14, "S": -1.28}, "mean_basin_volumes_Å3": {"Sr": 19.5, "Cu": 14.1, "Sc": 11.3, "Te": 39.1, "S": 26.5}}, "structure": {"cell": {"a": 4.111, "b": 14.204, "c": 10.253}, "sites": [["Sr", "4c", 0, 0.2769, 0.25], ["Cu", "4c", 0, 0.5184, 0.25], ["Sc", "4a", 0, 0, 0], ["Te", "8f", 0, 0.3602, 0.5586], ["S", "4c", 0, 0.9373, 0.25]], "relaxed_in": "r²SCAN", "starting_structure": "a calculated one from the Open Quantum Materials Database"}, "ground_state": {"method": "r²SCAN", "program": "our DFT code", "energy_above_hull_meV_per_atom": 45, "magnetic_order": "none"}, "run_times": {"this_property": ["Our DFT code, r²SCAN single point with Bader charges (12 atoms, 144 k-points): 30 s on 4 vCPUs (AMD EPYC)."]}}